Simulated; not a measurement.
{"formula": "In3Al13S21", "space_group": "Cm", "property": "electric field gradients and quadrupole couplings", "method": {"name": "r²SCAN", "program": "dft", "known_error": "In our tests on 74 crystals, 83 quadrupole couplings of various elements lay typically 10% from the measured ones, and within 25% four times in five, though small ones can be far off."}, "notes": ["The gradients are for atoms at rest. Vzz is the tensor's principal value of largest size. A coupling is the size of eQVzz/h, for the isotope's tabulated quadrupole moment Q (Stone, IAEA, INDC(NDS)-0833, 2021). A site's number counts its element's sites in the structure's order.", "Spin–orbit coupling is left out, which can move the gradients at and beside In. In our tests it moved some heavy elements' by next to nothing, and Bi's in Bi₂Se₃ by over half.", "The remaining notes are on the crystal's structure and ground state.", "The gap in r²SCAN is typically 20 to 30% too narrow, by our tests."], "caution": "Some of these results are doubtful; see the notes after them.", "values": {"sites": {"In1": {"Vzz_1e21_V_per_m2": -6.18, "asymmetry": 0.53, "isotope": "115In", "quadrupole_coupling_size_MHz": 115, "highest_NQR_line_MHz": 18.8}, "In2": {"Vzz_1e21_V_per_m2": -3.16, "asymmetry": 0.99, "isotope": "115In", "quadrupole_coupling_size_MHz": 58.9, "highest_NQR_line_MHz": 9.0}, "In3": {"Vzz_1e21_V_per_m2": -2.44, "asymmetry": 0.03, "isotope": "115In", "quadrupole_coupling_size_MHz": 45.6, "highest_NQR_line_MHz": 7.6}, "In4": {"Vzz_1e21_V_per_m2": -5.52, "asymmetry": 0.34, "isotope": "115In", "quadrupole_coupling_size_MHz": 103, "highest_NQR_line_MHz": 17.0}, "In5": {"Vzz_1e21_V_per_m2": -4.42, "asymmetry": 0.83, "isotope": "115In", "quadrupole_coupling_size_MHz": 82.6, "highest_NQR_line_MHz": 13.0}, "In6": {"Vzz_1e21_V_per_m2": -1.33, "asymmetry": 0.71, "isotope": "115In", "quadrupole_coupling_size_MHz": 24.9, "highest_NQR_line_MHz": 3.97}, "Al1": {"Vzz_1e21_V_per_m2": 2.07, "asymmetry": 0.91, "Vzz_axis": "at 87° to its shortest bond (to S)", "isotope": "27Al", "quadrupole_coupling_size_MHz": 7.32, "highest_NQR_line_MHz": 1.97}, "Al2": {"Vzz_1e21_V_per_m2": -1.7, "asymmetry": 0.81, "Vzz_axis": "along b", "isotope": "27Al", "quadrupole_coupling_size_MHz": 6.04, "highest_NQR_line_MHz": 1.65}, "Al3": {"Vzz_1e21_V_per_m2": -2.0, "asymmetry": 0.12, "Vzz_axis": "towards a neighbouring S", "isotope": "27Al", "quadrupole_coupling_size_MHz": 7.08, "highest_NQR_line_MHz": 2.12}, "Al4": {"Vzz_1e21_V_per_m2": -2.26, "asymmetry": 0.64, "Vzz_axis": "at 24° to its shortest bond (to S)", "isotope": "27Al", "quadrupole_coupling_size_MHz": 8.02, "highest_NQR_line_MHz": 2.25}, "Al5": {"Vzz_1e21_V_per_m2": -2.41, "asymmetry": 0.19, "Vzz_axis": "towards a neighbouring S", "isotope": "27Al", "quadrupole_coupling_size_MHz": 8.55, "highest_NQR_line_MHz": 2.55}, "Al6": {"Vzz_1e21_V_per_m2": -2.63, "asymmetry": 0.54, "Vzz_axis": "at 23° to its shortest bond (to S)", "isotope": "27Al", "quadrupole_coupling_size_MHz": 9.32, "highest_NQR_line_MHz": 2.66}, "Al7": {"Vzz_1e21_V_per_m2": -1.95, "asymmetry": 0.73, "Vzz_axis": "at 24° to its shortest bond (to S)", "isotope": "27Al", "quadrupole_coupling_size_MHz": 6.92, "highest_NQR_line_MHz": 1.91}, "Al8": {"Vzz_1e21_V_per_m2": 1.27, "asymmetry": 0.53, "Vzz_axis": "at 84° to its shortest bond (to S)", "isotope": "27Al", "quadrupole_coupling_size_MHz": 4.5, "highest_NQR_line_MHz": 1.29}, "Al9": {"Vzz_1e21_V_per_m2": -1.68, "asymmetry": 1.0, "isotope": "27Al", "quadrupole_coupling_size_MHz": 5.97, "highest_NQR_line_MHz": 1.58}, "Al10": {"Vzz_1e21_V_per_m2": -2.41, "asymmetry": 0.64, "Vzz_axis": "at 28° to its shortest bond (to S)", "isotope": "27Al", "quadrupole_coupling_size_MHz": 8.54, "highest_NQR_line_MHz": 2.4}, "Al11": {"Vzz_1e21_V_per_m2": -2.4, "asymmetry": 0.38, "Vzz_axis": "at 21° to its shortest bond (to S)", "isotope": "27Al", "quadrupole_coupling_size_MHz": 8.5, "highest_NQR_line_MHz": 2.48}, "Al12": {"Vzz_1e21_V_per_m2": -2.33, "asymmetry": 0.44, "Vzz_axis": "towards a neighbouring S", "isotope": "27Al", "quadrupole_coupling_size_MHz": 8.28, "highest_NQR_line_MHz": 2.4}, "Al13": {"Vzz_1e21_V_per_m2": -1.58, "asymmetry": 0.66, "Vzz_axis": "at 27° to its shortest bond (to S)", "isotope": "27Al", "quadrupole_coupling_size_MHz": 5.6, "highest_NQR_line_MHz": 1.57}, "Al14": {"Vzz_1e21_V_per_m2": -1.68, "asymmetry": 0.13, "Vzz_axis": "towards a neighbouring S", "isotope": "27Al", "quadrupole_coupling_size_MHz": 5.96, "highest_NQR_line_MHz": 1.78}, "S1": {"Vzz_1e21_V_per_m2": -6.65, "asymmetry": 0.58, "isotope": "33S", "quadrupole_coupling_size_MHz": 11.2, "highest_NQR_line_MHz": 5.88}, "S2": {"Vzz_1e21_V_per_m2": -7.22, "asymmetry": 0.64, "isotope": "33S", "quadrupole_coupling_size_MHz": 12.1, "highest_NQR_line_MHz": 6.47}, "S3": {"Vzz_1e21_V_per_m2": -7.63, "asymmetry": 0.3, "isotope": "33S", "quadrupole_coupling_size_MHz": 12.8, "highest_NQR_line_MHz": 6.5}, "S4": {"Vzz_1e21_V_per_m2": -7.02, "asymmetry": 0.29, "isotope": "33S", "quadrupole_coupling_size_MHz": 11.8, "highest_NQR_line_MHz": 5.98}, "S5": {"Vzz_1e21_V_per_m2": -7.2, "asymmetry": 0.05, "isotope": "33S", "quadrupole_coupling_size_MHz": 12.1, "highest_NQR_line_MHz": 6.04}, "S6": {"Vzz_1e21_V_per_m2": -7.08, "asymmetry": 0.21, "isotope": "33S", "quadrupole_coupling_size_MHz": 11.9, "highest_NQR_line_MHz": 5.98}, "S7": {"Vzz_1e21_V_per_m2": -7.09, "asymmetry": 0.88, "isotope": "33S", "quadrupole_coupling_size_MHz": 11.9, "highest_NQR_line_MHz": 6.66}, "S8": {"Vzz_1e21_V_per_m2": -7.65, "asymmetry": 0.09, "isotope": "33S", "quadrupole_coupling_size_MHz": 12.8, "highest_NQR_line_MHz": 6.43}, "S9": {"Vzz_1e21_V_per_m2": -7.15, "asymmetry": 0.05, "isotope": "33S", "quadrupole_coupling_size_MHz": 12.0, "highest_NQR_line_MHz": 6.0}, "S10": {"Vzz_1e21_V_per_m2": -8.23, "asymmetry": 0.04, "isotope": "33S", "quadrupole_coupling_size_MHz": 13.8, "highest_NQR_line_MHz": 6.91}, "S11": {"Vzz_1e21_V_per_m2": -6.66, "asymmetry": 0.21, "isotope": "33S", "quadrupole_coupling_size_MHz": 11.2, "highest_NQR_line_MHz": 5.63}, "S12": {"Vzz_1e21_V_per_m2": -8.11, "asymmetry": 0.48, "isotope": "33S", "quadrupole_coupling_size_MHz": 13.6, "highest_NQR_line_MHz": 7.05}, "S13": {"Vzz_1e21_V_per_m2": -6.62, "asymmetry": 0.64, "isotope": "33S", "quadrupole_coupling_size_MHz": 11.1, "highest_NQR_line_MHz": 5.92}, "S14": {"Vzz_1e21_V_per_m2": 5.73, "asymmetry": 0.97, "isotope": "33S", "quadrupole_coupling_size_MHz": 9.62, "highest_NQR_line_MHz": 5.51}, "S15": {"Vzz_1e21_V_per_m2": -8.28, "asymmetry": 0.51, "isotope": "33S", "quadrupole_coupling_size_MHz": 13.9, "highest_NQR_line_MHz": 7.24}, "S16": {"Vzz_1e21_V_per_m2": -8.13, "asymmetry": 0.58, "isotope": "33S", "quadrupole_coupling_size_MHz": 13.6, "highest_NQR_line_MHz": 7.19}, "S17": {"Vzz_1e21_V_per_m2": -7.63, "asymmetry": 0.11, "isotope": "33S", "quadrupole_coupling_size_MHz": 12.8, "highest_NQR_line_MHz": 6.41}, "S18": {"Vzz_1e21_V_per_m2": -7.3, "asymmetry": 0.12, "isotope": "33S", "quadrupole_coupling_size_MHz": 12.2, "highest_NQR_line_MHz": 6.14}, "S19": {"Vzz_1e21_V_per_m2": -6.98, "asymmetry": 0.06, "isotope": "33S", "quadrupole_coupling_size_MHz": 11.7, "highest_NQR_line_MHz": 5.86}, "S20": {"Vzz_1e21_V_per_m2": -5.91, "asymmetry": 1.0, "isotope": "33S", "quadrupole_coupling_size_MHz": 9.91, "highest_NQR_line_MHz": 5.72}, "S21": {"Vzz_1e21_V_per_m2": -8.52, "asymmetry": 0.4, "isotope": "33S", "quadrupole_coupling_size_MHz": 14.3, "highest_NQR_line_MHz": 7.33}, "S22": {"Vzz_1e21_V_per_m2": -6.84, "asymmetry": 0.1, "isotope": "33S", "quadrupole_coupling_size_MHz": 11.5, "highest_NQR_line_MHz": 5.74}, "S23": {"Vzz_1e21_V_per_m2": -8.14, "asymmetry": 0.56, "isotope": "33S", "quadrupole_coupling_size_MHz": 13.7, "highest_NQR_line_MHz": 7.17}, "S24": {"Vzz_1e21_V_per_m2": -5.6, "asymmetry": 0.69, "isotope": "33S", "quadrupole_coupling_size_MHz": 9.4, "highest_NQR_line_MHz": 5.07}}}, "structure": {"cell": {"a": 25.414, "b": 14.998, "c": 9.304, "beta": 103.47}, "sites": [["In", "2a", 0, 0, 0], ["In", "2a", 0.0594, 0, 0.5129], ["In", "2a", 0.2755, 0, 0.5801], ["In", "2a", 0.3516, 0, 0.1586], ["In", "2a", 0.627, 0, 0.3152], ["In", "2a", 0.7593, 0, 0.9954], ["Al", "2a", 0.5812, 0, 0.8566], ["Al", "2a", 0.8884, 0, 0.5281], ["Al", "4b", 0.0116, 0.3713, 0.5149], ["Al", "4b", 0.0236, 0.2504, 0.1981], ["Al", "4b", 0.0851, 0.2662, 0.8666], ["Al", "4b", 0.1429, 0.2535, 0.5306], ["Al", "4b", 0.1546, 0.122, 0.1954], ["Al", "4b", 0.2043, 0.1243, 0.8536], ["Al", "4b", 0.2596, 0.3756, 0.5068], ["Al", "4b", 0.2723, 0.2489, 0.1971], ["Al", "4b", 0.3341, 0.254, 0.8647], ["Al", "4b", 0.389, 0.2656, 0.5297], ["Al", "4b", 0.4, 0.3727, 0.1883], ["Al", "4b", 0.453, 0.1267, 0.8539], ["S", "2a", 0.1133, 0, 0.2514], ["S", "2a", 0.2517, 0, 0.9193], ["S", "2a", 0.5005, 0, 0.9326], ["S", "2a", 0.5568, 0, 0.6022], ["S", "2a", 0.8081, 0, 0.603], ["S", "2a", 0.8665, 0, 0.2726], ["S", "4b", -0.0033, 0.3781, 0.274], ["S", "4b", 0.0055, 0.2525, 0.9404], ["S", "4b", 0.063, 0.2523, 0.6131], ["S", "4b", 0.116, 0.2445, 0.2762], ["S", "4b", 0.1269, 0.1331, 0.9401], ["S", "4b", 0.131, 0.3852, 0.9497], ["S", "4b", 0.18, 0.1229, 0.6085], ["S", "4b", 0.1849, 0.3815, 0.5916], ["S", "4b", 0.2415, 0.3764, 0.2614], ["S", "4b", 0.2437, 0.1213, 0.2714], ["S", "4b", 0.2544, 0.2478, 0.9407], ["S", "4b", 0.3105, 0.2534, 0.6079], ["S", "4b", 0.3659, 0.2479, 0.2782], ["S", "4b", 0.3703, 0.3827, 0.9462], ["S", "4b", 0.3759, 0.1237, 0.9218], ["S", "4b", 0.434, 0.1327, 0.6005], ["S", "4b", 0.4387, 0.3819, 0.6085], ["S", "4b", 0.4904, 0.3787, 0.2557]], "relaxed_in": "r²SCAN", "starting_structure": "a guess, made by putting other elements into another crystal's structure, and relaxing or resizing it with learned potentials"}, "ground_state": {"method": "r²SCAN", "program": "dft", "energy_above_hull_meV_per_atom": 7, "magnetic_order": "none"}, "notes_on_the_results": {"notes": ["By Löwdin's projections, Al10's p orbital along the axis of Vzz holds 0.57 electrons, and the two across it 0.51 each on average; Al5's p orbital along the axis of Vzz holds 0.56 electrons, and the two across it 0.51 each on average; Al6's p orbital along the axis of Vzz holds 0.57 electrons, and the two across it 0.50 each on average. These counts move charge from anions to cations, so they compare only between sites with like neighbours, and to about 0.03 electron. In our tests an imbalance of under 0.2 electron followed the gradient poorly.", "Where the asymmetry is near 1, Vzz's sign and axis say little."]}, "run_times": {"this_property": ["r²SCAN single point with electric field gradients (74 atoms, 32 k-points): 64 s on 16 vCPUs (AMD EPYC).", "r²SCAN single point (74 atoms, 32 k-points): 2.2 min on 16 vCPUs (AMD EPYC).", "Together these used 52 vCPU-minutes."]}}